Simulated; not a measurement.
{"formula": "Sr12Mn6O23", "space_group": "P-1", "property": "relaxed structure and formation energy", "method": {"name": "r²SCAN+U (U = 1.7 eV on Mn)", "program": "dft", "known_error": "On oxides and halides with a U in our tests, it missed measured formation enthalpies by 0.03 eV per atom and volumes by 1% on average. Its competing phases and elements may have used any of our builds. Put on one zero, their energies agreed within 0.13 meV per atom in nine of ten, but about one magnetic run in fifty ended in another state."}, "notes": ["A learned potential took the relaxation's first steps, and DFT finished it. No distortion of lower symmetry was looked for, except any that an order of spins or orbitals brings, so the crystal may be unstable against one.", "The hull is built from a list of measured and predicted phases of these elements, in the same method. Most of those were relaxed by a learned potential and then loosely by DFT, which in a few left the potential's cell as it was.", "The energies of the metals with a U, and of O₂, F₂ and Cl₂, each have a shift that is fitted to measured formation enthalpies.", "A label such as Sr1 counts that element's sites, in the structure's order.", "The formation energy is relative to fcc Sr (ferromagnetic in r²SCAN, unlike the real metal; the moments lower that metal by about 8 meV per Sr atom), Mn's fitted energy and O₂'s fitted energy.", "Our list of phases has no other structure of this formula, so none was compared.", "The relaxed crystal is itself among the listed phases, one from the Materials Project.", "In our tests on oxides, the gap in r²SCAN with a U missed measured ones by 0.5 eV on average, and was about as often too wide as too narrow.", "r²SCAN+U can choose the wrong magnetic order, or give one to a crystal that really has none."], "caution": "Some of these results are doubtful; see the notes after them.", "structure": {"cell": {"a": 8.5, "b": 8.676, "c": 8.683, "alpha": 76.73, "beta": 84.37, "gamma": 60.71}, "sites": [["Sr", "2i", 0.0987, 0.5831, 0.1308], ["Sr", "2i", 0.0938, 0.0806, 0.6323], ["Sr", "2i", 0.2264, 0.5873, 0.7112], ["Sr", "2i", 0.2392, 0.0813, 0.2018], ["Sr", "2i", 0.4258, 0.2404, 0.4621], ["Sr", "2i", 0.4277, 0.7502, 0.963], ["Mn", "1a", 0, 0, 0], ["Mn", "1g", 0, 0.5, 0.5], ["Mn", "2i", 0.3355, 0.6653, 0.3341], ["Mn", "2i", 0.3307, 0.1685, 0.8328], ["O", "1d", 0.5, 0, 0], ["O", "2i", 0.1021, 0.8174, 0.8707], ["O", "2i", 0.1047, 0.3162, 0.3711], ["O", "2i", 0.1545, 0.3302, 0.6714], ["O", "2i", 0.1618, 0.8367, 0.1629], ["O", "2i", 0.1702, 0.0802, 0.9176], ["O", "2i", 0.1808, 0.5688, 0.4302], ["O", "2i", 0.2284, 0.3476, 0.9645], ["O", "2i", 0.2442, 0.8332, 0.4746], ["O", "2i", 0.4358, 0.9874, 0.7039], ["O", "2i", 0.45, 0.4735, 0.2172], ["O", "2i", 0.4873, 0.2607, 0.7406]], "relaxed_in": "r²SCAN+U (U = 1.7 eV on Mn)", "before_relaxation": {"source": "a calculated one from the Materials Project", "space_group": "P-1", "cell": {"a": 8.677, "b": 8.798, "c": 8.804, "alpha": 77.29, "beta": 84.35, "gamma": 60.49}, "sites": [["Sr", "2i", 0.0943, 0.5834, 0.1315], ["Sr", "2i", 0.0987, 0.0801, 0.6311], ["Sr", "2i", 0.2266, 0.5862, 0.7106], ["Sr", "2i", 0.2402, 0.0843, 0.1995], ["Sr", "2i", 0.4235, 0.2421, 0.4638], ["Sr", "2i", 0.4297, 0.7517, 0.9598], ["Mn", "1a", 0, 0, 0], ["Mn", "1g", 0, 0.5, 0.5], ["Mn", "2i", 0.3287, 0.6713, 0.3287], ["Mn", "2i", 0.332, 0.1685, 0.8327], ["O", "1d", 0.5, 0, 0], ["O", "2i", 0.1031, 0.817, 0.8704], ["O", "2i", 0.1057, 0.3146, 0.369], ["O", "2i", 0.1574, 0.3308, 0.6696], ["O", "2i", 0.1666, 0.8335, 0.1664], ["O", "2i", 0.1683, 0.0812, 0.9166], ["O", "2i", 0.1831, 0.5708, 0.4291], ["O", "2i", 0.2286, 0.3504, 0.9656], ["O", "2i", 0.2434, 0.8329, 0.4742], ["O", "2i", 0.4382, 0.9846, 0.7025], ["O", "2i", 0.4485, 0.4744, 0.218], ["O", "2i", 0.4894, 0.2643, 0.7366]]}}, "values": {"formation_energy_eV_per_atom": -2.746, "energy_above_hull_meV_per_atom": 6, "band_gap_eV": 0.83, "density_g_per_cm3": 5.34, "volume_Å3_per_atom": 13.26, "magnetic_order": "ferrimagnetic", "kind_of_order_is_decided_in_this_method": false, "net_moment_μB_per_formula_unit": 6.0, "dimensions_of_bonding": 3, "is_polar": false, "nearest_neighbours_Å": {"Mn–O": 1.86, "Sr–O": 2.44}, "neighbours": {"Sr1, Sr2, Sr4 and Sr6": "9 O at 2.51 to 2.81 Å", "Sr3 and Sr5": "8 O at 2.44 to 2.70 Å", "Mn1, Mn2 and Mn4": "6 O at 1.86 to 1.95 Å [MnO₆ octahedron]", "Mn3": "5 O (2 at 1.91, 2 at 1.93 and 1 at 1.97 Å) [MnO₅ square pyramid]", "O1, O4, O5, O6, O7 and O12": "2 Mn at 1.86 to 1.97 Å (171 to 180° apart) and 4 Sr at 2.54 to 2.75 Å", "O2, O3, O8, O9, O10 and O11": "1 Mn at 1.93 to 1.95 Å and 5 Sr at 2.44 to 2.81 Å"}, "shortest_distances_of_other_pairs_Å": {"Sr–Mn": 3.22, "Sr–Sr": 3.56, "Mn–Mn": 3.78}, "lowest_mixture_of_other_formulas": [{"formula": "Sr2MnO4", "space_group": "I4/mmm", "share_of_atoms": 0.512, "formation_energy_eV_per_atom": -2.74, "structure_is_from": "the Materials Project"}, {"formula": "Sr6Mn3O11", "space_group": "Immm", "share_of_atoms": 0.488, "formation_energy_eV_per_atom": -2.765, "structure_is_from": "our own calculations"}], "energy_above_that_mixture_meV_per_atom": 6}, "notes_on_the_results": {"notes": ["Through their 9 O, Sr1, Sr2, Sr4 and Sr6 each share faces with 5 Sr and 4 Mn, edges with 4 Sr, and corners with 8 Sr and 1 Mn. Through their 8 O, Sr3 and Sr5 each share faces with 4 Sr and 2 Mn, edges with 5 Sr and 2 Mn, and corners with 7 Sr and 1 Mn. Through their 6 O, Mn1, Mn2 and Mn4 each share faces with 8 Sr, and corners with 2 Sr and 4 Mn (Mn–O–Mn 171 to 180°). Through its 5 O, Mn3 shares faces with 4 Sr, edges with 4 Sr, and corners with 2 Sr and 3 Mn (Mn–O–Mn 171 to 179°).", "The magnetic order is undecided, since the runs disagree on how the lowest states rank.", "Occupations of the d shells' natural orbitals, out of 1 for each spin, with U = 1.7 eV on Mn: Mn1, majority 0.99 × 3, 0.51, 0.46 and minority 0.34, 0.30, 0.15, 0.14 × 2; Mn2, majority 0.99 × 3, 0.51, 0.44 and minority 0.33, 0.30, 0.15 × 3; Mn3, majority 1.00, 0.99 × 2, 0.93, 0.46 and minority 0.27, 0.16, 0.12, 0.11, 0.10; Mn4, majority 0.99 × 3, 0.50, 0.44 and minority 0.33, 0.30, 0.16, 0.15 × 2.", "The electrons with a U may settle in several states, and this is the lowest that a search found in this cell.", "Whether the band gap is direct is left open, since the calculated cell is nearly 6 copies of a smaller one, whose bands it folds together."]}, "run_times": {"relaxation_and_ground_state": ["The learned potential PET-OMat, first guess at the structure, which DFT may not use (41 atoms): 15 s on 4 vCPUs (AMD EPYC).", "r²SCAN+U single point, 65 runs (spin-polarised): from 25 s (41 atoms, 18 k-points, light settings) to 4.5 min (82 atoms, 90 k-points) on 16 vCPUs, summing to 78 min.", "r²SCAN+U search for the lowest filling of the orbitals, 2 runs (41 atoms, 8 k-points, spin-polarised, light settings): 37 to 67 s each on 16 vCPUs (AMD EPYC).", "r²SCAN+U relaxation, 11 runs (spin-polarised): from 97 s (82 atoms, 18 k-points, 6 steps) to 7.1 min (82 atoms, 48 k-points, 10 steps) on 16 vCPUs (AMD EPYC), summing to 37 min.", "r²SCAN+U single point with band energies, 2 runs (41 atoms, 100 k-points, spin-polarised): 4.0 min (bands at 60 k-points) and 5.8 min (bands at 157 k-points) on 16 vCPUs (AMD EPYC).", "Together these used 34 vCPU-hours."]}}